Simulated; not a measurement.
{"formula": "Ni6SiAs", "space_group": "P4/mmm", "property": "relaxed structure and formation energy", "method": {"name": "r²SCAN", "program": "dft", "known_error": "On alloys and other crystals with few anions or none in our tests, it missed measured formation enthalpies by 0.05 eV per atom and volumes by 1.5% on average. Its competing phases and elements may have used any of our builds. Put on one zero, their energies agreed within 0.13 meV per atom in nine of ten, but about one magnetic run in fifty ended in another state."}, "notes": ["A learned potential took the relaxation's first steps, and DFT finished it. No distortion of lower symmetry was looked for, except any that an order of spins or orbitals brings, so the crystal may be unstable against one.", "The hull is built from a list of measured and predicted phases of these elements, in the same method. Most of those were relaxed by a learned potential and then loosely by DFT, which in a few left the potential's cell as it was.", "In our tests the cohesive energies of 22 transition metals missed by 0.4 eV per atom on average, and a compound carries its elements' errors in proportion.", "The states at the Fermi level are averaged over about 0.1 eV.", "A label such as Ni1 counts that element's sites, in the structure's order.", "The formation energy is relative to ferromagnetic fcc Ni, diamond Si and black As (not its usual form).", "Our list of phases has no other structure of this formula, so none was compared."], "structure": {"cell": {"a": 3.504, "c": 7.03}, "sites": [["Ni", "1a", 0, 0, 0], ["Ni", "1b", 0, 0, 0.5], ["Ni", "4i", 0, 0.5, 0.2427], ["Si", "1c", 0.5, 0.5, 0], ["As", "1d", 0.5, 0.5, 0.5]], "relaxed_in": "r²SCAN", "before_relaxation": {"source": "a calculated one, made by putting other elements into a structure from the Materials Project or the Crystallography Open Database and relaxing it with the learned potential PET-OMat", "space_group": "P4/mmm", "cell": {"a": 3.539, "c": 7.075}, "sites": [["Ni", "1a", 0, 0, 0], ["Ni", "1b", 0, 0, 0.5], ["Ni", "4i", 0, 0.5, 0.2428], ["Si", "1c", 0.5, 0.5, 0], ["As", "1d", 0.5, 0.5, 0.5]]}}, "values": {"formation_energy_eV_per_atom": -0.279, "energy_above_hull_meV_per_atom": 35, "cohesive_energy_eV_per_atom": 4.71, "band_gap_eV": 0.0, "states_at_fermi_level_per_eV_per_atom": 0.47, "unenhanced_sommerfeld_coefficient_mJ_per_K2_per_mol_of_atoms": 1.11, "density_g_per_cm3": 8.76, "volume_Å3_per_atom": 10.79, "magnetic_order": "none", "dimensions_of_bonding": 3, "is_polar": false, "nearest_neighbours_Å": {"Ni–Ni": 2.45, "Ni–Si": 2.45, "Ni–As": 2.48}, "neighbours": {"Ni1": "8 Ni at 2.45 Å and 4 Si at 2.48 Å [cuboctahedron]", "Ni2": "4 As at 2.48 Å and 8 Ni at 2.52 Å", "Ni3": "8 Ni (2 at 2.45, 4 at 2.48 and 2 at 2.52 Å), 2 Si at 2.45 Å and 2 As at 2.52 Å", "Si": "12 Ni (8 at 2.45 and 4 at 2.48 Å) [cuboctahedron]", "As": "12 Ni (4 at 2.48 and 8 at 2.52 Å) [AsNi₁₂ cuboctahedron]"}, "shortest_distances_of_other_pairs_Å": {"Si–Si": 3.5}, "lowest_mixture_of_other_formulas": [{"formula": "Ni3Si", "space_group": "Pm-3m", "share_of_atoms": 0.5, "formation_energy_eV_per_atom": -0.437, "structure_is_from": "the Materials Project"}, {"formula": "Ni12As5", "space_group": "I4/m", "share_of_atoms": 0.425, "formation_energy_eV_per_atom": -0.224, "structure_is_by_analogy": true}, {"formula": "Ni", "share_of_atoms": 0.075}], "energy_above_that_mixture_meV_per_atom": 35}, "notes_on_the_results": {"notes": ["Through its 4 As, Ni2 shares edges with 12 Ni, and corners with 20 Ni (Ni–As–Ni 119 to 180°). Through its 2 As, Ni3 shares edges with 3 Ni, and corners with 16 Ni (Ni–As–Ni 59 to 180°). That count leaves out Si.", "No lower state came from starting with parallel spins."]}, "run_times": {"relaxation_and_ground_state": ["The learned potential PET-OMat, first guess at the structure, which DFT may not use (8 atoms): 9 s on 4 vCPUs (Intel Xeon).", "r²SCAN single point, 5 runs (8 atoms): from 4 s (384 k-points, light settings) to 24 s (384 k-points, spin-polarised, light settings) on 4 vCPUs, summing to 69 s.", "r²SCAN relaxation (8 atoms, 432 k-points, 5 steps): 13 s on 4 vCPUs (Intel Xeon 6975P-C).", "r²SCAN single point with band energies (8 atoms, 512 k-points, bands at 242 k-points): 14 s on 4 vCPUs (Intel Xeon 6975P-C).", "Together these used 7.0 vCPU-minutes."]}}